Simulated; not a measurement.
{"title": "AsH₃(g) → AsH₂* + H*, at the two atoms of one dimer (bare Ge and bare Ge) on Si(001)-2×1, with its top three layers of Ge", "sort": "dissociative adsorption", "process": "epitaxy on Si from the vapour, or its doping, pretreatment or contamination", "equation": "AsH₃(g) → AsH₂* + H*", "surface": "Si(001)-2×1, with its top three layers of Ge: rows of dimers, eight to a cell. It is clean. The site is the two atoms of one dimer (Ge and Ge), which are bare. In the equation, * marks a group on the surface.", "molecules": ["arsine"], "series": [{"series": "dissociative adsorption, as the top layers change (reaction: AsH₃(g) → AsH₂* + H*; crystal: Si; face: (001)-2×1; cover of the other sites: none; site: the two atoms of one dimer)", "what_changes": "the top layers", "here": "with its top three layers of Ge, at the two atoms of one dimer (bare Ge and bare Ge)"}, {"series": "dissociative adsorption, as the reaction changes (crystal: Si; face: (001)-2×1; cover of the other sites: none; top layers: with its top three layers of Ge; at the two atoms of one dimer (bare Ge and bare Ge))", "what_changes": "the reaction", "here": "AsH₃(g) → AsH₂* + H*"}], "method": {"slab": "The slab has 7 atomic layers, and was built at the bulk's r²SCAN+rVV10 lattice constants. Its lowest two layers are held, as is the underside's ending of H. The top's reconstruction and cover were chosen, and weren't tested against others. For this record DFT relaxed all but the 64 held atoms of the slab's 144 (Ge₄₈Si₆₄H₃₂), in a periodic cell of 15.37 by 15.37 Å at 90° (2.36 nm²) that is 25 Å high.", "dft": "Plane-wave PAW DFT in our DFT code, with a cutoff of 510 eV (around which the plane waves fade out), the single k-point (0.25, 0.25), Gaussian smearing of 0.02 eV and a dipole correction. Each gas is one molecule in a box, at the same cutoff. Structures were converged on r²SCAN+rVV10's own forces, to 0.03 eV/Å unless a doubt says otherwise, by our optimiser, in which a learned potential only chooses the next point. Each energy is then a single point with a search for lower electronic states, magnetic ones included. The values in HSE06-D3(BJ), rev-vdW-DF2 and RPBE are such single points on r²SCAN+rVV10's structures, and not those methods' own minima or saddles. RPBE has no dispersion term, so can put a state that dispersion binds, as it does a large adsorbed molecule, far too high.", "search": "Paths were searched with the potential PET-MAD (PET-MAD-S 1.6, learned from r²SCAN without spin), with D3(BJ) added. From 2 choices of reacting atoms it relaxed 215 poses with the bonds half made, tried to climb from 26 of them to saddles, and drove the bonds from 36 other starts, and found 11 paths, repeats included. Some of those tries were on this slab with its other bare atoms of group IV capped by H, since the potential can let them catch the fragments. A saddle from there was only a first guess on the bare slab. 2 of the lowest paths were then tried in DFT. The record gives one that runs downhill from the gas if there is one, and otherwise the lowest, preferring those without side reactions. Each saddle has a negative curvature in DFT, and was followed down on both sides. A lower path, or another reaction altogether, may exist. Any barrier between the gas and the path's start wasn't searched for in DFT.", "zero_point_terms": "They are harmonic, from the vibrations of 10 atoms at and around the reacting bonds, with all the others held. Each is for r²SCAN+rVV10's own states, and needn't suit a method whose value is between others.", "warnings": "The optimiser's points go through the program's interface for dynamics, which can warn of a trajectory's energy whenever the search jumps to an unrelated structure. A real change of electronic state at a given structure shows against its single point, and is then listed as a doubt."}, "known_errors": ["This sort of step missed our check against measurements. Against 3 measured activation energies of hydrides' and HCl's sticking on Si(001) and Ge(001), with zero-point terms added and the lowest of our mechanisms for each, r²SCAN+rVV10 was off by 0.33 eV on average (98% of their mean size), and too low in each. On the same structures the error was 0.26 eV (77%) in HSE06-D3(BJ), 0.21 eV (62%) in rev-vdW-DF2, 0.19 eV (57%) in RPBE. An apparent activation energy of sticking is only a rough measure of the saddle's energy from the gas.", "In 94 random steps of this kind, a second search with two to four times the tries found a path more than 0.1 eV lower, or one with no barrier, in 6, where barriers averaged 1.0 eV. Six slower ones hadn't ended, and neither search can find a mechanism that wasn't among its routes.", "On our structures, mostly of non-metals, VASP's single points repeated 133 of r²SCAN+rVV10's barriers to 0.008 eV on average (1% of their mean size), and 159 reaction energies to 0.012 eV (1%). A finer k-mesh moved such values by under 0.01 eV on average (under 1%), and by 0.17 eV at most.", "Energies are electronic ones, extrapolated to no smearing, with no zero-point, thermal or entropy terms and no spin–orbit coupling. They hold for this slab and coverage, and the slab's size wasn't varied for this case."], "reacting_bonds": {"site_and_mechanism": "AsH₂ goes to a surface Ge atom and H to the other", "bonds_to_form": ["As145–Ge12", "H146–Ge11"], "bonds_to_break": ["As145–H146"]}, "outcome": "One saddle was found on the path.", "values": [{"quantity": "barrier", "definition": "The energy of the saddle less that of the path's start.", "eV": {"r²SCAN+rVV10": 0.78, "HSE06-D3(BJ)": 0.9, "rev-vdW-DF2": 0.79, "RPBE": 0.78}, "agreement": "The slab's 3 methods with dispersion span 0.12 eV, or 15% of r²SCAN+rVV10's value.", "zero_point_term_to_add_eV": {"r²SCAN+rVV10": -0.09}}, {"quantity": "saddle's energy from the gas", "definition": "The energy of the saddle less that of the reactants apart. It's negative where the saddle lies below the gas's level.", "eV": {"r²SCAN+rVV10": -0.06, "HSE06-D3(BJ)": -0.11, "rev-vdW-DF2": 0.17, "RPBE": 0.61}, "agreement": "The slab's 3 methods with dispersion disagree on the sign, and span 0.28 eV. RPBE, without dispersion, has the opposite sign to r²SCAN+rVV10.", "zero_point_term_to_add_eV": {"r²SCAN+rVV10": -0.03}}, {"quantity": "reverse barrier", "definition": "The energy of the saddle less that of the path's end.", "eV": {"r²SCAN+rVV10": 1.67, "HSE06-D3(BJ)": 1.72, "rev-vdW-DF2": 1.53, "RPBE": 1.54}, "agreement": "The slab's 3 methods with dispersion span 0.19 eV, or 11% of r²SCAN+rVV10's value.", "zero_point_term_to_add_eV": {"r²SCAN+rVV10": -0.08}}, {"quantity": "adsorption energy", "definition": "The energy of the path's start less that of the reactants apart. It's negative where the gas binds. In that state Ge12–As145 formed already, though none of the step's bonds has parted. Only places near the reacting sites were searched.", "eV": {"r²SCAN+rVV10": -0.84, "HSE06-D3(BJ)": -1.01, "rev-vdW-DF2": -0.62, "RPBE": -0.17}, "agreement": "The slab's 3 methods with dispersion agree on the sign, and span 0.39 eV, or 46% of r²SCAN+rVV10's value. RPBE, without dispersion, has the same sign as r²SCAN+rVV10.", "zero_point_term_to_add_eV": {"r²SCAN+rVV10": 0.06}}, {"quantity": "reaction energy", "definition": "The energy of the path's end less that of the reactants apart. It's negative where the step releases energy. The product is the minimum in which this path ends, and may not be the lowest.", "eV": {"r²SCAN+rVV10": -1.73, "HSE06-D3(BJ)": -1.83, "rev-vdW-DF2": -1.36, "RPBE": -0.93}, "agreement": "The slab's 3 methods with dispersion agree on the sign, and span 0.47 eV, or 27% of r²SCAN+rVV10's value. RPBE, without dispersion, has the same sign as r²SCAN+rVV10.", "zero_point_term_to_add_eV": {"r²SCAN+rVV10": 0.04}}], "rate_constants": {"about": "log₁₀ of rates in s⁻¹ over one saddle at one site, by harmonic transition-state theory. Each takes its method's energies, and r²SCAN+rVV10's quantum vibrations of the atoms that the zero-point terms cover, with those under 50 cm⁻¹ raised to that. The spread is that of the methods with dispersion. It isn't the whole error, since tunnelling, other paths, anharmonic motion and the other atoms' entropy are left out. None is given where a barrier is too low for the theory, or from a molecule that the method binds by under 3kT. They haven't been checked against measurements, and aren't rates of growth or etching.", "tables": [{"of": "From the gas over the saddle. It's for a free site and an ideal gas at 1 Torr, and holds while adsorbed molecules mostly desorb again. None is given where they would mostly fill the site.", "rates": [{"celsius": 400, "log10_per_second": {"r²SCAN+rVV10": 2.5, "HSE06-D3(BJ)": 2.9, "rev-vdW-DF2": 0.8, "RPBE": -2.5}, "spread_in_decades": 2.1}, {"celsius": 600, "log10_per_second": {"r²SCAN+rVV10": 2.5, "HSE06-D3(BJ)": 2.9, "rev-vdW-DF2": 1.2, "RPBE": -1.3}, "spread_in_decades": 1.7}, {"celsius": 800, "log10_per_second": {"r²SCAN+rVV10": 2.6, "HSE06-D3(BJ)": 2.9, "rev-vdW-DF2": 1.5, "RPBE": -0.5}, "spread_in_decades": 1.4}, {"celsius": 1000, "log10_per_second": {"r²SCAN+rVV10": 2.7, "HSE06-D3(BJ)": 2.9, "rev-vdW-DF2": 1.8, "RPBE": 0.0}, "spread_in_decades": 1.1}]}, {"of": "From the path's start over the saddle. The molecule can desorb instead, so this doesn't rank gases by how readily they react.", "rates": [{"celsius": 400, "log10_per_second": {"r²SCAN+rVV10": 7.1, "HSE06-D3(BJ)": 6.2, "rev-vdW-DF2": 6.9, "RPBE": null}, "spread_in_decades": 0.9}, {"celsius": 600, "log10_per_second": {"r²SCAN+rVV10": 8.3, "HSE06-D3(BJ)": 7.6, "rev-vdW-DF2": 8.2, "RPBE": null}, "spread_in_decades": 0.7}, {"celsius": 800, "log10_per_second": {"r²SCAN+rVV10": 9.1, "HSE06-D3(BJ)": 8.5, "rev-vdW-DF2": 9.0, "RPBE": null}, "spread_in_decades": 0.6}, {"celsius": 1000, "log10_per_second": {"r²SCAN+rVV10": 9.6, "HSE06-D3(BJ)": 9.1, "rev-vdW-DF2": 9.5, "RPBE": null}, "spread_in_decades": 0.5}]}, {"of": "Backwards from the path's end over the saddle.", "rates": [{"celsius": 400, "log10_per_second": {"r²SCAN+rVV10": 0.9, "HSE06-D3(BJ)": 0.5, "rev-vdW-DF2": 2.0, "RPBE": 1.8}, "spread_in_decades": 1.5}, {"celsius": 600, "log10_per_second": {"r²SCAN+rVV10": 3.7, "HSE06-D3(BJ)": 3.4, "rev-vdW-DF2": 4.5, "RPBE": 4.4}, "spread_in_decades": 1.1}, {"celsius": 800, "log10_per_second": {"r²SCAN+rVV10": 5.4, "HSE06-D3(BJ)": 5.2, "rev-vdW-DF2": 6.1, "RPBE": 6.0}, "spread_in_decades": 0.9}, {"celsius": 1000, "log10_per_second": {"r²SCAN+rVV10": 6.6, "HSE06-D3(BJ)": 6.5, "rev-vdW-DF2": 7.2, "RPBE": 7.2}, "spread_in_decades": 0.7}]}]}, "states": {"about": "All of these are r²SCAN+rVV10's, unless a key names another method. An atom's number is its place in the cell, and a bonded neighbour is any atom within about 1.3 times the sum of the covalent radii, which at a saddle can be a mere contact. Energies count from the surface before the step, with any arriving gas far away. An imaginary wavenumber is from DFT's curvature along a direction that the optimiser's model gave, so its size is a lower limit. Stiff vibrations are the harmonic ones above 1300 cm⁻¹, of the atoms around the reacting bonds alone. Bader's charges are left out where their basins were doubtful, and on a slab with covalent bonds between like atoms, where their signs can mislead. Löwdin's are on another scale, and are too positive by the electrons that their orbitals miss, as their mean shows. A slab's gap and edges are those of the whole thin slab at its k-points, surface states and underside included, so they aren't the material's own. Those points omit Γ, so they can overstate even the slab's gap, and serve only to compare states. Where a molecule has no bound empty level, its LUMO is a state of its box. The dipole is the whole cell's, and is positive where its positive end is on top.", "in_order": [{"state": "the surface before the step", "is": "a minimum", "bonded_neighbours_Å": {"Ge11": "Ge23 2.49, Ge27 2.49, Ge12 2.51", "Ge12": "Ge24 2.40, Ge28 2.40, Ge11 2.51"}, "loewdin_charges_e": {"Ge11": -0.09, "Ge12": 0.22, "mean of all atoms": 0.04}, "gap_eV": {"r²SCAN+rVV10": 0.83, "HSE06-D3(BJ)": 1.22}, "band_edges_from_the_vacuum_eV": {"r²SCAN+rVV10": {"highest_filled": -5.01, "lowest_empty": -4.18}, "HSE06-D3(BJ)": {"highest_filled": -5.13, "lowest_empty": -3.91}}, "dipole_e_Å": -0.07}, {"state": "the arriving gas", "is": "a molecule of AsH₃", "lengths_Å": {"As145–H146": 1.52}, "stiff_vibrations_per_cm": [2189, 2204, 2204], "bonded_neighbours_Å": {"As145": "H148 1.52, H147 1.52, H146 1.52", "H146": "As145 1.52"}, "loewdin_charges_e": {"As145": 0.09, "H146": 0.03, "mean of all atoms": 0.04}, "homo_lumo_gap_eV": {"r²SCAN+rVV10": 6.79, "HSE06-D3(BJ)": 6.85}}, {"state": "the path's start", "is": "a minimum", "energy_eV": -0.84, "lengths_Å": {"As145–Ge12": 2.52, "H146–Ge11": 4.41, "As145–H146": 1.5}, "stiff_vibrations_per_cm": [2123, 2248, 2266], "bonded_neighbours_Å": {"Ge11": "Ge27 2.50, Ge23 2.50, Ge12 2.57", "Ge12": "Ge24 2.43, Ge28 2.43, Ge11 2.57, As145 2.52", "As145": "H147 1.50, H146 1.50, H148 1.51, Ge12 2.52", "H146": "As145 1.50"}, "loewdin_charges_e": {"Ge11": -0.12, "Ge12": 0.06, "As145": 0.41, "H146": 0.06, "mean of all atoms": 0.04}, "gap_eV": {"r²SCAN+rVV10": 0.83, "HSE06-D3(BJ)": 1.22}, "dipole_e_Å": 0.36}, {"state": "the saddle", "is": "a saddle", "energy_eV": -0.06, "lengths_Å": {"As145–Ge12": 2.47, "H146–Ge11": 1.99, "As145–H146": 1.71}, "angles_deg": {"H146–As145–Ge12": 84, "As145–H146–Ge11": 119}, "imaginary_wavenumber_per_cm": 851, "stiff_vibrations_per_cm": [2098, 2237], "bonded_neighbours_Å": {"Ge11": "Ge23 2.45, Ge27 2.45, Ge12 2.53", "Ge12": "Ge24 2.41, Ge28 2.41, Ge11 2.53, As145 2.47", "As145": "H147 1.50, H148 1.52, H146 1.71, Ge12 2.47", "H146": "As145 1.71"}, "loewdin_charges_e": {"Ge11": -0.11, "Ge12": 0.04, "As145": 0.25, "H146": 0.05, "mean of all atoms": 0.04}, "gap_eV": {"r²SCAN+rVV10": 0.86, "HSE06-D3(BJ)": 1.24}, "dipole_e_Å": 0.24}, {"state": "the path's end", "is": "a minimum", "energy_eV": -1.73, "lengths_Å": {"As145–Ge12": 2.44, "H146–Ge11": 1.54, "As145–H146": 4.01}, "stiff_vibrations_per_cm": [2061, 2122, 2148], "bonded_neighbours_Å": {"Ge11": "H146 1.54, Ge27 2.42, Ge23 2.42, Ge12 2.48", "Ge12": "Ge24 2.42, Ge28 2.43, Ge11 2.48, As145 2.44", "As145": "H147 1.52, H148 1.52, Ge12 2.44", "H146": "Ge11 1.54"}, "loewdin_charges_e": {"Ge11": 0.11, "Ge12": 0.07, "As145": 0.04, "H146": -0.01, "mean of all atoms": 0.04}, "gap_eV": {"r²SCAN+rVV10": 0.85, "HSE06-D3(BJ)": 1.24}, "dipole_e_Å": -0.06}]}, "structures": {"about": "Positions in Å of the reacting groups and the atoms that hold them, with the vacuum along +z. The slab is periodic in its plane, so two bonded atoms may be printed a cell apart. The minima and saddles are r²SCAN+rVV10's.", "the path's start": "Ge11 8.21 7.69 15.67; Ge12 10.67 7.69 14.96; Ge23 7.77 5.92 13.96; Ge24 11.45 5.63 13.91; Ge27 7.77 9.45 13.95; Ge28 11.45 9.75 13.92; As145 12.00 7.70 17.10; H146 11.68 6.75 18.22; H147 11.99 9.00 17.87; H148 13.49 7.50 16.97", "the saddle": "Ge11 8.34 7.68 15.45; Ge12 10.82 7.68 14.96; Ge23 7.76 5.85 13.93; Ge24 11.47 5.61 13.93; Ge27 7.74 9.52 13.95; Ge28 11.47 9.77 13.95; As145 10.83 7.59 17.43; H146 9.14 7.39 17.24; H147 10.87 9.03 17.87; H148 11.90 7.01 18.35", "the path's end": "Ge11 8.46 7.68 15.22; Ge12 10.94 7.69 15.18; Ge23 7.76 5.79 13.90; Ge24 11.44 5.67 13.94; Ge27 7.76 9.58 13.90; Ge28 11.45 9.71 13.95; As145 11.73 7.54 17.49; H146 7.82 7.68 16.61; H147 11.68 9.05 17.65; H148 13.18 7.59 17.03"}, "run_times": ["relaxations with the learned potential PET-MAD and D3(BJ) (144 atoms): 39 s on 8 vCPUs (AMD EPYC).", "r²SCAN+rVV10 relaxation in our DFT code, with the learned potential PET-MAD choosing the steps, 6 runs (144 to 148 atoms): 66 to 338 s each on 16 vCPUs (AMD EPYC, Intel Xeon).", "r²SCAN+rVV10 single point in our DFT code, with a search for lower electronic states, 9 runs (144 to 148 atoms): 152 to 387 s each on 16 vCPUs (AMD EPYC, Intel Xeon, Intel Xeon 6975P-C).", "search for the step's paths with the learned potential PET-MAD and D3(BJ), 2 runs (148 to 162 atoms): 2,245 to 3,585 s each on 16 vCPUs (AMD EPYC).", "r²SCAN+rVV10 relaxation of a molecule in our DFT code, with the learned potential PET-MAD choosing the steps (4 atoms): 14 s on 8 vCPUs (AMD EPYC).", "r²SCAN+rVV10 single point of a molecule in our DFT code, with a search for lower electronic states (4 atoms): 15 s on 8 vCPUs (AMD EPYC).", "r²SCAN+rVV10 search for saddles and their ends in our DFT code, with the learned potential PET-MAD choosing the steps (148 atoms): 734 s on 16 vCPUs (AMD EPYC).", "rev-vdW-DF2 single point of a molecule in our DFT code, with a search for lower electronic states (4 atoms): 11 s on 8 vCPUs (AMD EPYC).", "RPBE single point of a molecule in our DFT code, with a search for lower electronic states (4 atoms): 7 s on 8 vCPUs (AMD EPYC).", "HSE06-D3(BJ) single point of a molecule in our DFT code, with a search for lower electronic states (4 atoms): 12 s on 8 vCPUs (AMD EPYC).", "rev-vdW-DF2 single point in our DFT code, with a search for lower electronic states (144 atoms): 156 s on 16 vCPUs (Intel Xeon).", "RPBE single point in our DFT code, with a search for lower electronic states (144 atoms): 313 s on 16 vCPUs (Intel Xeon).", "HSE06-D3(BJ) single point in our DFT code, with a search for lower electronic states (144 atoms): 700 s on 16 vCPUs (AMD EPYC 9R45).", "rev-vdW-DF2 single points on 3 structures in our DFT code, with a search for lower electronic states (148 atoms): 446 s on 16 vCPUs (Intel Xeon 6975P-C).", "RPBE single points on 3 structures in our DFT code, with a search for lower electronic states (148 atoms): 237 s on 16 vCPUs (AMD EPYC).", "HSE06-D3(BJ) single points on 3 structures in our DFT code, with a search for lower electronic states (148 atoms): 2,758 s on 16 vCPUs (Intel Xeon).", "r²SCAN+rVV10 force constants by finite differences in our DFT code, 4 runs (144 to 148 atoms): 1,004 to 1,731 s each on 16 vCPUs (AMD EPYC, Intel Xeon).", "r²SCAN+rVV10 force constants by finite differences in our DFT code (4 atoms): 38 s on 8 vCPUs (AMD EPYC)."]}